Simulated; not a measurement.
{"formula": "C4H8Cl2N8Zn", "space_group": "P-1", "property": "band gap", "method": {"name": "HSE06, without phonons or spin–orbit coupling, but for the values that name the coupling", "program": "dft", "known_error": "In our tests on crystals of molecules or rare-gas atoms, HSE06's gap was 2 to 4.6 eV narrower than our G₀W₀'s and 3.8 narrower than one measured band gap, though 0.3 above one edge of absorption."}, "notes": ["HSE06's band edges were sought on its k-mesh, at points where the ground state's bands lie at or near their edges, and where its own levels pointed to a narrower gap. So a place that symmetry doesn't fix is usually taken from those bands, and is only rough.", "Coordinates of k are in the reciprocal axes of the conventional cell."], "values": {"band_gap_eV": 5.84, "gap_type": "indirect", "valence_top_at": "zone-boundary point k = (0, 0.5, 0)", "conduction_bottom_at": "zone-boundary point k = (0.5, 0.5, 0)", "least_direct_gap_eV": 5.96, "least_direct_gap_at": "near k = (0.47, 0.5, 0.11)", "band_gap_with_spin_orbit_eV": 5.84}, "structure": {"cell": {"a": 5.052, "b": 8.684, "c": 12.185, "alpha": 88.68, "beta": 86.1, "gamma": 86.34}, "sites": [["Zn", "2i", 0.0278, 0.2578, 0.266], ["C", "2i", 0.198, 0.7715, 0.0469], ["C", "2i", 0.3095, 0.028, 0.7018], ["C", "2i", 0.3882, 0.8026, 0.3671], ["C", "2i", 0.4841, 0.1756, 0.0898], ["N", "2i", 0.0358, 0.1824, 0.9049], ["N", "2i", 0.1929, 0.9158, 0.7076], ["N", "2i", 0.264, 0.901, 0.4383], ["N", "2i", 0.2936, 0.1998, 0.1482], ["N", "2i", 0.306, 0.8664, 0.9699], ["N", "2i", 0.3132, 0.635, 0.0751], ["N", "2i", 0.317, 0.6581, 0.3652], ["N", "2i", 0.4155, 0.1572, 0.706], ["H", "2i", 0.1256, 0.8619, 0.4946], ["H", "2i", 0.1197, 0.2424, 0.8409], ["H", "2i", 0.1231, 0.0788, 0.9277], ["H", "2i", 0.1779, 0.6202, 0.4211], ["H", "2i", 0.2206, 0.5697, 0.1341], ["H", "2i", 0.2955, 0.0152, 0.4335], ["H", "2i", 0.4446, 0.5793, 0.3262], ["H", "2i", 0.4913, 0.3895, 0.9432], ["Cl", "2i", 0.2044, 0.2932, 0.4291], ["Cl", "2i", 0.1969, 0.5265, 0.7901]], "relaxed_in": "r²SCAN+rVV10", "starting_structure": "a calculated one from the Open Quantum Materials Database"}, "ground_state": {"method": "r²SCAN+rVV10", "program": "dft", "energy_above_hull_meV_per_atom": 101, "band_gap_eV": 4.88, "magnetic_order": "none"}, "notes_on_the_results": {"notes": ["Spin–orbit coupling doesn't change the gap in r²SCAN on this structure, and so is taken not to change HSE06's."]}, "run_times": {"this_property": ["HSE06 single point with band energies (46 atoms, 12 k-points, bands at 6 k-points): 31 s on 16 vCPUs (Intel Xeon).", "r²SCAN single point, 2 runs (46 atoms): 20 s (20 k-points) and 23 s (84 k-points) on 16 vCPUs (Intel Xeon).", "r²SCAN single point with band energies, 3 runs (46 atoms, 20 k-points): from 14 s (bands at 45 k-points) to 29 s (bands at 99 k-points) on 16 vCPUs (Intel Xeon), summing to 61 s.", "r²SCAN+SOC single point with band energies (46 atoms, 20 k-points, with a search for the band edges over many further k-points): 40 s on 16 vCPUs (Intel Xeon).", "Together these used 47 vCPU-minutes.", "Of these, the runs added for a study of the band edges with spin–orbit coupling (methods run: r²SCAN, r²SCAN+SOC) used 38 vCPU-minutes.", "A calculation may also rest on runs that weren't added for it."]}}